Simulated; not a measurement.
{"formula": "Ag4SO4", "space_group": "I-42m", "property": "relaxed structure and formation energy", "method": {"name": "r²SCAN", "program": "dft", "known_error": "On oxides and halides in our tests, it missed measured formation enthalpies by 0.07 eV per atom and volumes by 1% on average. Its competing phases and elements may have used any of our builds. Put on one zero, their energies agreed within 0.13 meV per atom in nine of ten, but about one magnetic run in fifty ended in another state."}, "notes": ["A learned potential took the relaxation's first steps, and DFT finished it. No distortion of lower symmetry was looked for, except any that an order of spins or orbitals brings, so the crystal may be unstable against one.", "The hull is built from a list of measured and predicted phases of these elements, in the same method. Most of those were relaxed by a learned potential and then loosely by DFT, which in a few left the potential's cell as it was.", "In our tests the cohesive energies of 22 transition metals missed by 0.4 eV per atom on average, and a compound carries its elements' errors in proportion.", "The formation energy is relative to fcc Ag, orthorhombic S₈ and O₂ molecules.", "Our list of phases has no other structure of this formula, so none was compared.", "r²SCAN puts Cu's and Ag's filled d levels too high, so such a compound's gap is typically 0.8 to 1.5 eV too narrow, and can close."], "caution": "Some of these results are doubtful; see the notes after them.", "structure": {"cell": {"a": 8.195, "c": 4.136}, "sites": [["Ag", "8f", 0.334, 0, 0], ["S", "2b", 0, 0, 0.5], ["O", "8i", 0.1064, 0.1064, 0.2992]], "relaxed_in": "r²SCAN", "before_relaxation": {"source": "a calculated one, made by putting other elements into a structure from the Materials Project or the Crystallography Open Database and relaxing it with the learned potential PET-OMat", "space_group": "I-42m", "cell": {"a": 8.29, "c": 4.195}, "sites": [["Ag", "8f", 0.3341, 0, 0], ["S", "2b", 0, 0, 0.5], ["O", "8i", 0.1062, 0.1062, 0.3002]]}}, "values": {"formation_energy_eV_per_atom": -0.722, "energy_above_hull_meV_per_atom": 78, "cohesive_energy_eV_per_atom": 3.59, "band_gap_eV": 0.0, "states_at_fermi_level_per_eV_per_atom": 0.02, "unenhanced_sommerfeld_coefficient_mJ_per_K2_per_mol_of_atoms": 0.05, "density_g_per_cm3": 6.31, "volume_Å3_per_atom": 15.43, "magnetic_order": "none", "dimensions_of_bonding": 3, "is_polar": false, "nearest_neighbours_Å": {"S–O": 1.49, "Ag–O": 2.4}, "neighbours": {"Ag": "2 O at 2.40 Å (78° apart) and 5 Ag (1 at 2.72 and 4 at 2.82 Å)", "S": "4 O at 1.49 Å", "O": "1 S at 1.49 Å and 2 Ag at 2.40 Å"}, "lowest_mixture_of_other_formulas": [{"formula": "Ag3SO4", "space_group": "Fm-3m", "share_of_atoms": 0.889, "formation_energy_eV_per_atom": -0.901, "structure_is_from": "our own calculations"}, {"formula": "Ag", "share_of_atoms": 0.111}], "energy_above_that_mixture_meV_per_atom": 78}, "notes_on_the_results": {"notes": ["The states at the Fermi level are averaged over about 0.1 eV. Its bands overlap so little that this average may be what gives it most of them, so they and the Sommerfeld coefficient are only rough.", "No lower state came from starting with parallel spins.", "It has no gap, as the valence and conduction bands overlap, by at least 0.03 eV."]}, "run_times": {"relaxation_and_ground_state": ["r²SCAN single point, 4 runs (9 atoms): from 6 s (81 k-points, spin-polarised) to 31 s (320 k-points, spin-polarised, light settings) on 4 vCPUs, summing to 54 s.", "r²SCAN single point, 2 runs (9 atoms): 6 s (320 k-points, spin-polarised, light settings) and 6 s (648 k-points) on 16 vCPUs (AMD EPYC).", "r²SCAN relaxation (9 atoms, 160 k-points, 6 steps): 3 s on one H100 GPU.", "r²SCAN single point with band energies, 3 runs (9 atoms, 320 k-points): from 30 s (bands at 490 k-points) to 38 s (bands at 160 k-points) on 4 vCPUs, summing to 99 s.", "r²SCAN single point with band energies (9 atoms, 320 k-points, bands at 34 k-points): 3 s on one H100 GPU.", "Together these used 13 vCPU-minutes and 6 s of an H100."]}}